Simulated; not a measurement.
{"formula": "C8H16CoO12", "space_group": "P-1", "property": "Bader charges", "method": {"name": "r²SCAN+U+rVV10 (U = 2.3 eV on Co), with Bader's analysis of the density", "program": "our DFT code", "known_error": "In our tests on over 100 crystals, our DFT code's and VASP's mean charges of an element differed by 0.01 e in the median, and by about 0.3 e at most, in perchlorates, where our DFT code's match a calculation with all the electrons."}, "notes": ["Sites are numbered by element in the order of the structure's list, and are given only where an element's atoms differ by 0.05 e or more.", "A Bader charge is not an oxidation state: in a salt it's usually smaller, and in an alloy it also counts how the atoms share the space.", "Our own script averages the atoms' charges, and gives any maximum of the density on a bond between two like atoms of a non-metal or metalloid to those atoms.", "The remaining notes are on the crystal's structure and ground state.", "In our tests on oxides, the gap in r²SCAN with a U missed measured ones by 0.5 eV on average, and was about as often too wide as too narrow.", "r²SCAN+U+rVV10 can choose the wrong magnetic order, or give one to a crystal that really has none."], "caution": "The crystal's structure or ground state is in some doubt; see the notes after the results.", "values": {"mean_charges_e": {"Co": 1.48, "H": 0.57, "C": 0.56, "O": -1.26}, "charges_of_unlike_sites_e": {"H1": 0.64, "H2": 0.64, "H3": 0.64, "H4": 0.65, "H5": 0.09, "H6": 0.65, "H7": 0.64, "H8": 0.64, "H9": 0.65, "H10": 0.61, "H11": 0.64, "H12": 0.64, "H13": 0.64, "H14": 0.64, "H15": 0.64, "H16": 0.08, "C1": 0.0, "C2": 1.69, "C3": 0.01, "C4": 0.55, "C5": 1.67, "C6": 0.01, "C7": 0.57, "C8": 0.0, "O1": -1.27, "O2": -1.27, "O3": -1.26, "O4": -1.28, "O5": -1.26, "O6": -1.23, "O7": -1.25, "O8": -1.26, "O9": -1.29, "O10": -1.23, "O11": -1.24, "O12": -1.27}, "mean_basin_volumes_Å3": {"Co": 9.4, "H": 2.4, "C": 7.6, "O": 17.0}}, "structure": {"cell": {"a": 6.619, "b": 8.53, "c": 12.213, "alpha": 87.95, "beta": 85.75, "gamma": 71.15}, "sites": [["Co", "2i", 0.0309, 0.4971, 0.2042], ["H", "2i", 0.1199, 0.7322, 0.8885], ["H", "2i", 0.1235, 0.2019, 0.1446], ["H", "2i", 0.1013, 0.3125, 0.9742], ["H", "2i", 0.1305, 0.2136, 0.8625], ["H", "2i", 0.1702, 0.6954, 0.4907], ["H", "2i", 0.1708, 0.9125, 0.7365], ["H", "2i", 0.2533, 0.6119, 0.6915], ["H", "2i", 0.2737, 0.4446, 0.6356], ["H", "2i", 0.2612, 0.3742, 0.4302], ["H", "2i", 0.4235, 0.8529, 0.8648], ["H", "2i", 0.3345, 0.6055, 0.1228], ["H", "2i", 0.3646, 0.8847, 0.162], ["H", "2i", 0.3685, 0.7966, 0.9835], ["H", "2i", 0.4255, 0.4113, 0.1074], ["H", "2i", 0.4307, 0.2555, 0.8826], ["H", "2i", 0.5002, 0.8398, 0.3355], ["C", "2i", 0.002, 0.0847, 0.5951], ["C", "2i", 0.0086, 0.1756, 0.695], ["C", "2i", 0.0955, 0.8284, 0.4956], ["C", "2i", 0.0976, 0.9114, 0.5907], ["C", "2i", 0.3116, 0.1669, 0.305], ["C", "2i", 0.4092, 0.0822, 0.405], ["C", "2i", 0.4086, 0.1727, 0.4996], ["C", "2i", 0.5013, 0.9104, 0.4073], ["O", "2i", 0.0138, 0.2952, 0.1094], ["O", "2i", 0.0625, 0.6693, 0.308], ["O", "2i", 0.0889, 0.09, 0.7789], ["O", "2i", 0.1575, 0.3095, 0.897], ["O", "2i", 0.2183, 0.3229, 0.3107], ["O", "2i", 0.1948, 0.8255, 0.678], ["O", "2i", 0.2536, 0.4984, 0.7067], ["O", "2i", 0.295, 0.5078, 0.1059], ["O", "2i", 0.3232, 0.0867, 0.2181], ["O", "2i", 0.3234, 0.3399, 0.5027], ["O", "2i", 0.3629, 0.7762, 0.9045], ["O", "2i", 0.4117, 0.7845, 0.1178]], "relaxed_in": "r²SCAN+U+rVV10 (U = 2.3 eV on Co)", "starting_structure": "a measured one from the Crystallography Open Database"}, "ground_state": {"method": "r²SCAN+U+rVV10", "program": "our DFT code", "energy_above_hull_meV_per_atom": 83, "magnetic_order": "antiferromagnetic", "kind_of_order_is_decided_in_this_method": false}, "notes_on_the_results": {"notes": ["The basins leave out 4% of the cell, where the density is under 0.001 electrons per bohr³.", "The remaining notes are on the crystal's structure and ground state.", "Its volume ends 7% smaller than in the measured structure from which it began. The calculation leaves out thermal and zero-point expansion.", "The magnetic order is undecided, since the lowest states are too close to rank with confidence."]}, "run_times": {"this_property": ["Our DFT code, r²SCAN+U+rVV10 single point with Bader charges (74 atoms, 80 k-points, spin-polarised): 5.5 min on 16 vCPUs (AMD EPYC)."]}}